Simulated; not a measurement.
{"material": "amorphous SiO₂/largely crystalline HfO₂ with an oxide layer of 50% Lu and 50% Sr", "family": "dipole layers between amorphous silica and largely crystalline hafnia", "design": {"dopant": "Sr", "codopant": "Lu", "share": 50}, "added_cations_1e14_per_cm2": {"Lu": 3.63, "Sr": 3.63}, "method": "Learned potentials made this structure. NEP89 quenched the two films, and PET-MAD relaxed them, and then, with every mass set to 25 u, melted the middle of the stack at 5000 K, held it at 3200 K for 4.5 ps, cooled it to 1400 K in 9 ps and then to 100 K, and relaxed it. r²SCAN at 500 eV (PAW, Γ point, dipole correction) then relaxed it for up to 12 steps, towards 0.12 eV/Å. Atoms tagged 0 stayed where the potentials put them, and those tagged 2 moved as one body. The undoped stacks' and crystalline oxides' values were calculated beforehand in the DFT code, with the same PAW files. A threshold shift is the vacuum step of a blank, which is the same stack with a layer of HfO₂, less this stack's.", "check_against_measurements": "This method missed its check: for six elements, differences between mean shifts were 0.32 V off, where 0.25 was allowed and predicting no change gives 0.44. That supports a large change's direction, and not its size. The other quantities are unchecked. No measured shift was compared for Lu. Measured with Sr alone, in other stacks: the most negative of five caps of unknown dose (Kirsch et al., Applied Physics Letters, 2008), whose shifts were 0.25 to 0.6 V in size (Sivasubramani et al., VLSI Symposium 2007).", "limits": "There is no silicon channel, gate metal or fixed charge, and the layer was put at the interface by hand. The potentials have no explicit long-range electrostatics. PET-MAD's energies favour large dipoles more than r²SCAN's do, so it probably exaggerates differences between layers. The slab's free faces can set its gap. The melt's height is fixed by an assumed volume for each oxide, which the added thickness mostly repeats.", "note": "This is one small glass. Its step scatters from glass to glass by 0.6 to 1.2 V, depending on the layer, so only the mean of many is a prediction. A state's shares are as the DFT code divides it among the atoms, and another division would give other shares.", "zero_of_the_shifts": "The blank only adds HfO₂ to HfO₂, which should shift nothing, yet its vacuum step lies 0.26 ± 0.05 V from that of the stack with no layer, for an unknown cause. So the zero of these shifts is unsure by about that much, and those from the blank were mostly more negative than the measured ones.", "threshold_shift_of_all_cells_V": {"mean": -0.801, "standard_error": 0.08, "cells": 128, "mean_from_the_stack_with_no_layer": -0.537}, "r2SCAN": {"vacuum_step_hafnia_less_silica_eV": -0.415, "slab_gap_eV": 3.756, "highest_filled_state_shares": {"O": 0.94, "Si": 0.0, "Hf": 0.02, "Sr": 0.03, "Lu": 0.01}, "lowest_empty_state_shares": {"O": 0.59, "Si": 0.31, "Hf": 0.06, "Sr": 0.03, "Lu": 0.01}, "threshold_shift_V": -0.851, "largest_force_left_eV_per_angstrom": 0.078, "dopants": {"Lu": {"effective_coordination_number": 5.94, "oxygen_bond_angstrom": 2.253, "share_of_its_oxygens_on_Si": 0.55, "share_of_its_oxygens_on_Hf": 0.59}, "Sr": {"effective_coordination_number": 5.3, "oxygen_bond_angstrom": 2.53, "share_of_its_oxygens_on_Si": 0.33, "share_of_its_oxygens_on_Hf": 0.83}}, "Si_O_Si_bridges": 43, "oxygens_on_one_Si": 11, "O_O_bonds": 0}, "structure_from_the_learned_potentials": {"cell_angstrom": [10.5, 10.5, 29.0], "elements": "O O Si O O O O O O Si Si O Si Si Si O O O Si O O O Si O O O Si Si O O Si O O O Si O Si O O Si O O O O O Si O Si O Si Si O O Si Si Si O O O O O Si O O O O Si Si O O O O Hf O O Hf Hf O O Hf O O O Hf O O O O O O O O O Hf O O O Hf Hf O O Hf O Hf O O Hf O Hf O Hf O O O Hf O Hf Hf O O O O O Hf Hf O Hf Hf Hf Hf O O O O O O Hf O O O O Hf O O O O O Sr Lu O O Lu Sr O O O O Sr O Lu Lu Sr", "tags": "011110111000001011111011111000010110111000100010011000110110111011010101211221211111222112112222112221111222212121111222221121121111112211222222111111111111111111", "positions_angstrom": [[4.499, 5.243, 8.106], [1.763, 2.128, 9.766], [4.542, 2.926, 11.838], [5.569, 4.227, 12.503], [7.018, 10.218, 12.109], [5.368, 9.921, 7.936], [9.471, 6.402, 13.406], [0.121, 1.907, 13.115], [0.232, 6.187, 10.144], [0.792, 3.009, 8.756], [7.914, 2.068, 6.482], [8.447, 5.785, 8.615], [2.76, 0.124, 5.742], [0.438, 2.083, 5.971], [9.446, 5.226, 9.83], [2.792, 8.955, 5.328], [1.132, 4.93, 12.3], [1.572, 0.2, 11.654], [1.526, 5.957, 11.127], [8.446, 5.488, 11.079], [1.098, 10.343, 14.427], [0.823, 3.657, 5.587], [5.453, 5.813, 12.186], [6.286, 1.006, 9.927], [9.721, 10.089, 12.592], [8.458, 1.819, 11.429], [2.515, 0.833, 10.465], [3.788, 9.513, 8.129], [1.086, 4.467, 8.037], [6.609, 2.054, 5.477], [2.963, 7.455, 6.159], [5.235, 6.002, 10.591], [4.731, 3.863, 5.852], [5.88, 1.93, 12.276], [4.22, 5.068, 9.708], [4.02, 1.155, 5.323], [3.35, 3.298, 14.668], [2.057, 7.35, 11.817], [6.784, 6.416, 12.861], [8.201, 5.135, 7.158], [9.337, 1.757, 5.729], [6.716, 5.608, 6.589], [8.824, 3.798, 13.076], [8.079, 3.522, 7.186], [2.84, 0.066, 7.361], [6.01, 0.874, 8.351], [4.435, 3.56, 10.317], [5.057, 2.26, 6.009], [9.622, 5.495, 6.388], [9.023, 2.211, 12.949], [7.007, 1.177, 11.349], [3.342, 8.028, 7.636], [1.396, 0.926, 5.281], [5.08, 5.308, 6.577], [3.455, 7.828, 12.498], [8.326, 6.538, 12.304], [7.493, 1.018, 7.672], [3.311, 8.95, 13.673], [4.225, 6.453, 13.092], [1.676, 6.366, 6.176], [2.71, 5.458, 10.116], [8.292, 9.399, 12.837], [9.984, 3.644, 9.62], [4.261, 6.503, 5.778], [3.194, 10.085, 9.618], [8.014, 9.3, 14.441], [0.707, 5.04, 6.525], [0.614, 0.327, 12.971], [0.707, 1.94, 7.553], [3.789, 1.378, 11.338], [5.08, 1.998, 7.622], [8.347, 8.1, 11.892], [9.09, 4.64, 22.18], [6.562, 2.48, 18.999], [3.978, 10.068, 17.884], [3.839, 2.054, 23.285], [7.339, 2.054, 23.287], [4.758, 3.92, 15.273], [5.588, 6.003, 23.66], [2.353, 8.657, 18.189], [2.15, 9.871, 20.026], [5.504, 4.998, 20.007], [6.903, 7.566, 19.27], [8.858, 4.986, 16.639], [0.335, 8.777, 21.904], [9.091, 3.198, 23.709], [3.838, 8.776, 21.901], [0.457, 4.189, 17.741], [1.582, 0.195, 17.415], [3.842, 6.054, 21.701], [1.847, 6.735, 18.721], [8.874, 6.395, 18.007], [7.333, 8.775, 21.902], [9.083, 9.889, 22.187], [7.336, 6.056, 21.701], [9.084, 0.754, 23.659], [2.083, 4.576, 20.1], [0.392, 3.486, 19.564], [5.586, 9.893, 22.19], [7.343, 3.526, 21.893], [2.088, 3.196, 23.703], [0.359, 0.236, 19.256], [3.02, 1.843, 15.29], [5.491, 3.299, 17.484], [9.15, 4.677, 20.078], [0.339, 6.057, 21.7], [5.591, 4.642, 22.178], [5.587, 0.758, 23.666], [0.335, 7.3, 23.29], [9.105, 9.983, 20.1], [3.837, 7.3, 23.29], [5.619, 10.37, 19.963], [9.083, 8.444, 23.714], [3.959, 2.4, 18.306], [6.801, 0.056, 15.681], [9.65, 3.553, 15.432], [7.369, 5.679, 19.421], [0.337, 2.053, 23.284], [2.086, 6.001, 23.656], [3.841, 3.525, 21.892], [2.087, 0.754, 23.657], [0.335, 0.806, 21.7], [0.002, 6.03, 15.693], [7.594, 0.96, 19.5], [7.333, 7.3, 23.291], [3.949, 5.14, 17.59], [0.0, 4.777, 13.978], [2.086, 9.888, 22.185], [5.782, 8.94, 18.418], [3.666, 5.823, 19.473], [1.659, 1.88, 19.566], [9.549, 1.849, 19.01], [5.141, 0.126, 14.66], [0.275, 8.902, 18.276], [3.844, 0.806, 21.702], [2.086, 8.443, 23.712], [3.595, 0.904, 19.439], [3.454, 3.119, 13.046], [7.334, 0.806, 21.703], [0.339, 3.526, 21.889], [5.584, 8.447, 23.719], [2.09, 4.64, 22.178], [9.087, 6.003, 23.658], [5.589, 3.2, 23.705], [5.965, 8.749, 16.411], [7.447, 5.218, 15.268], [8.032, 1.525, 14.046], [10.084, 7.334, 19.786], [6.841, 3.421, 14.35], [2.03, 4.255, 15.03], [4.536, 8.528, 11.541], [3.083, 10.187, 15.562], [10.286, 8.458, 15.779], [7.287, 10.436, 17.773], [2.36, 8.012, 16.302], [4.17, 7.728, 18.951], [6.975, 4.71, 17.703], [0.812, 2.12, 16.234], [6.479, 2.101, 16.152], [4.738, 10.287, 12.604], [1.838, 5.644, 16.831], [5.411, 6.504, 15.576]]}, "structure_after_r2SCAN": {"cell_angstrom": [10.5, 10.5, 29.0], "elements": "O O Si O O O O O O Si Si O Si Si Si O O O Si O O O Si O O O Si Si O O Si O O O Si O Si O O Si O O O O O Si O Si O Si Si O O Si Si Si O O O O O Si O O O O Si Si O O O O Hf O O Hf Hf O O Hf O O O Hf O O O O O O O O O Hf O O O Hf Hf O O Hf O Hf O O Hf O Hf O Hf O O O Hf O Hf Hf O O O O O Hf Hf O Hf Hf Hf Hf O O O O O O Hf O O O O Hf O O O O O Sr Lu O O Lu Sr O O O O Sr O Lu Lu Sr", "tags": "011110111000001011111011111000010110111000100010011000110110111011010101211221211111222112112222112221111222212121111222221121121111112211222222111111111111111111", "positions_angstrom": [[4.499, 5.243, 8.106], [1.772, 2.125, 9.755], [4.602, 2.884, 11.748], [5.632, 4.175, 12.424], [7.049, 10.131, 12.002], [5.368, 9.921, 7.936], [9.5, 6.346, 13.309], [0.168, 1.803, 13.009], [0.222, 6.15, 10.107], [0.792, 3.009, 8.756], [7.914, 2.068, 6.482], [8.447, 5.785, 8.615], [2.76, 0.124, 5.742], [0.438, 2.083, 5.971], [9.434, 5.192, 9.815], [2.792, 8.955, 5.328], [1.131, 4.811, 12.192], [1.656, 0.137, 11.61], [1.522, 5.886, 11.072], [8.414, 5.402, 11.047], [1.084, 10.213, 14.33], [0.823, 3.657, 5.587], [5.487, 5.762, 12.134], [6.269, 0.984, 9.916], [9.776, 9.982, 12.404], [8.51, 1.722, 11.306], [2.542, 0.828, 10.425], [3.788, 9.513, 8.129], [1.086, 4.467, 8.037], [6.609, 2.054, 5.477], [2.963, 7.455, 6.159], [5.286, 5.953, 10.542], [4.731, 3.863, 5.852], [5.928, 1.881, 12.238], [4.245, 5.036, 9.69], [4.02, 1.155, 5.323], [3.368, 3.168, 14.514], [2.031, 7.268, 11.788], [6.787, 6.411, 12.824], [8.201, 5.135, 7.158], [9.337, 1.757, 5.729], [6.716, 5.608, 6.589], [8.854, 3.696, 12.934], [8.079, 3.522, 7.186], [2.84, 0.066, 7.361], [6.01, 0.874, 8.351], [4.497, 3.517, 10.231], [5.057, 2.26, 6.009], [9.622, 5.495, 6.388], [9.078, 2.117, 12.826], [7.045, 1.117, 11.309], [3.342, 8.028, 7.636], [1.396, 0.926, 5.281], [5.08, 5.308, 6.577], [3.458, 7.725, 12.411], [8.325, 6.482, 12.242], [7.493, 1.018, 7.672], [3.326, 8.86, 13.561], [4.221, 6.356, 13.015], [1.676, 6.366, 6.176], [2.732, 5.41, 10.088], [8.345, 9.308, 12.687], [9.97, 3.615, 9.591], [4.261, 6.503, 5.778], [3.206, 10.061, 9.601], [8.091, 9.18, 14.286], [0.707, 5.04, 6.525], [0.64, 0.221, 12.876], [0.707, 1.94, 7.553], [3.847, 1.358, 11.247], [5.08, 1.998, 7.622], [8.367, 8.014, 11.733], [9.134, 4.419, 21.962], [6.573, 2.26, 18.831], [4.015, 9.867, 17.663], [3.882, 1.832, 23.068], [7.382, 1.833, 23.07], [4.787, 3.734, 15.132], [5.631, 5.781, 23.443], [2.388, 8.451, 17.988], [2.192, 9.657, 19.809], [5.528, 4.762, 19.794], [6.891, 7.348, 19.06], [8.883, 4.784, 16.506], [0.378, 8.555, 21.686], [9.135, 2.976, 23.492], [3.882, 8.554, 21.683], [0.495, 4.01, 17.562], [1.628, -0.003, 17.216], [3.886, 5.833, 21.484], [1.878, 6.545, 18.563], [8.885, 6.201, 17.858], [7.376, 8.553, 21.685], [9.126, 9.667, 21.969], [7.38, 5.834, 21.484], [9.127, 0.533, 23.442], [2.134, 4.359, 19.887], [0.442, 3.28, 19.365], [5.63, 9.671, 21.972], [7.386, 3.304, 21.676], [2.131, 2.974, 23.486], [0.394, 0.031, 19.043], [3.034, 1.686, 15.059], [5.504, 3.108, 17.336], [9.187, 4.444, 19.865], [0.382, 5.835, 21.483], [5.634, 4.421, 21.961], [5.631, 0.536, 23.448], [0.379, 7.078, 23.072], [9.147, 9.769, 19.887], [3.88, 7.079, 23.072], [5.654, 10.154, 19.754], [9.126, 8.222, 23.497], [3.971, 2.169, 18.089], [6.837, -0.113, 15.521], [9.684, 3.381, 15.272], [7.397, 5.475, 19.24], [0.38, 1.831, 23.066], [2.13, 5.779, 23.439], [3.884, 3.303, 21.674], [2.13, 0.532, 23.439], [0.378, 0.584, 21.483], [0.009, 5.864, 15.565], [7.641, 0.761, 19.3], [7.377, 7.078, 23.073], [3.977, 4.935, 17.409], [-0.007, 4.666, 13.852], [2.13, 9.666, 21.967], [5.814, 8.746, 18.215], [3.706, 5.634, 19.284], [1.697, 1.663, 19.367], [9.589, 1.643, 18.782], [5.186, -0.02, 14.499], [0.306, 8.7, 18.054], [3.888, 0.584, 21.485], [2.13, 8.222, 23.495], [3.633, 0.689, 19.242], [3.469, 3.119, 12.892], [7.378, 0.584, 21.486], [0.382, 3.304, 21.672], [5.627, 8.225, 23.501], [2.134, 4.418, 21.961], [9.13, 5.781, 23.441], [5.633, 2.978, 23.487], [6.003, 8.567, 16.207], [7.507, 5.057, 15.104], [8.089, 1.39, 13.891], [10.123, 7.143, 19.586], [6.859, 3.256, 14.23], [2.054, 4.108, 14.897], [4.521, 8.409, 11.424], [3.127, 10.044, 15.429], [10.315, 8.286, 15.582], [7.332, 10.243, 17.577], [2.385, 7.781, 16.113], [4.208, 7.523, 18.71], [7.005, 4.499, 17.527], [0.843, 1.945, 16.06], [6.506, 1.921, 16.0], [4.746, 10.189, 12.456], [1.864, 5.492, 16.658], [5.449, 6.296, 15.512]]}, "run_times": ["melt and quench of 2 cells with the learned potential PET-MAD, 64 runs (162 atoms): 1,963 to 6,374 s each on 4 vCPUs (AMD EPYC, Intel Xeon).", "r²SCAN relaxation, 128 runs (162 atoms): 132 to 959 s each on 16 vCPUs (AMD EPYC, Intel Xeon).", "HSE06 single point, 4 runs (162 atoms): 443 to 1,154 s each on 16 vCPUs (AMD EPYC, Intel Xeon)."]}